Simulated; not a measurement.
{"formula": "CoCrO4", "space_group": "Pnma", "property": "relaxed structure and formation energy", "method": {"name": "r²SCAN+U (U = 2.3 eV on Co and 1 eV on Cr)", "program": "dft", "known_error": "On oxides and halides with a U in our tests, it missed measured formation enthalpies by 0.03 eV per atom and volumes by 1% on average. Its competing phases and elements may have used any of our builds. Put on one zero, their energies agreed within 0.13 meV per atom in nine of ten, but about one magnetic run in fifty ended in another state."}, "notes": ["The hull is built from a list of measured and predicted phases of these elements, in the same method. Most of those were relaxed by a learned potential and then loosely by DFT, which in a few left the potential's cell as it was.", "The energies of the metals with a U, and of O₂, F₂ and Cl₂, each have a shift that is fitted to measured formation enthalpies.", "A label such as O1 counts that element's sites, in the structure's order.", "The formation energy is relative to Co's fitted energy, Cr's fitted energy and O₂'s fitted energy.", "In our tests on oxides, the gap in r²SCAN with a U missed measured ones by 0.5 eV on average, and was about as often too wide as too narrow.", "r²SCAN+U can choose the wrong magnetic order, or give one to a crystal that really has none."], "caution": "Some of these results are doubtful; see the notes after them.", "structure": {"cell": {"a": 10.203, "b": 5.98, "c": 4.904}, "sites": [["Co", "4c", 0.2227, 0.25, 0.0653], ["Cr", "4c", 0.4088, 0.25, 0.6271], ["O", "4c", 0.0668, 0.25, 0.8202], ["O", "4c", 0.384, 0.25, 0.3023], ["O", "8d", 0.1651, 0.5297, 0.2697]], "relaxed_in": "r²SCAN+U (U = 2.3 eV on Co and 1 eV on Cr)", "before_relaxation": {"source": "a calculated one from the Materials Project", "space_group": "Pnma", "cell": {"a": 10.464, "b": 6.084, "c": 4.951}, "sites": [["Co", "4c", 0.2309, 0.25, 0.0266], ["Cr", "4c", 0.4058, 0.25, 0.592], ["O", "4c", 0.0597, 0.25, 0.8305], ["O", "4c", 0.3891, 0.25, 0.262], ["O", "8d", 0.1717, 0.5309, 0.2263]]}}, "values": {"formation_energy_eV_per_atom": -1.524, "energy_above_hull_meV_per_atom": 63, "band_gap_eV": 1.57, "gap_is_direct": false, "least_direct_gap_eV": 1.66, "density_g_per_cm3": 3.88, "volume_Å3_per_atom": 12.47, "magnetic_order": "antiferromagnetic", "kind_of_order_is_decided_in_this_method": true, "net_moment_μB_per_formula_unit": 0.0, "dimensions_of_bonding": 3, "is_polar": false, "nearest_neighbours_Å": {"Cr–O": 1.61, "Co–O": 1.99}, "neighbours": {"Co": "6 O at 1.99 to 2.27 Å [CoO₆ octahedron, uneven bonds, angles 71 to 110°]", "Cr": "4 O (1 at 1.61, 1 at 1.63 and 2 at 1.67 Å) [CrO₄ tetrahedron, angles 104 to 112°]", "O1": "1 Cr at 1.63 Å and 1 Co at 1.99 Å (Cr–O–Co 134°)", "O2": "1 Cr at 1.61 Å and 1 Co at 2.01 Å (Cr–O–Co 134°)", "O3": "1 Cr at 1.67 Å and 2 Co at 2.04 and 2.27 Å"}, "shortest_distances_of_other_pairs_Å": {"Co–Cr": 2.87, "Cr–Cr": 3.74, "Co–Co": 3.91}, "lowest_mixture_of_other_formulas": [{"formula": "Cr5O12", "space_group": "Pbcn", "share_of_atoms": 0.567, "formation_energy_eV_per_atom": -1.84, "structure_is_from": "the Materials Project"}, {"formula": "Co3O4", "space_group": "Fd-3m", "share_of_atoms": 0.389, "formation_energy_eV_per_atom": -1.309, "structure_is_from": "the Materials Project"}, {"formula": "O2", "share_of_atoms": 0.044}], "energy_above_that_mixture_meV_per_atom": 27}, "measured": ["Measured on CoCrO4 (phase not stated): density 4 g/cm³ (298 K).", "Measured on CrCoO4 (Cmcm): volume 11.92 Å³/atom (diffraction)."], "notes_on_the_results": {"notes": ["DFT reaches this structure both by itself and after a learned potential has taken the relaxation's first steps. No distortion of lower symmetry was looked for, except any that an order of spins or orbitals brings, so the crystal may be unstable against one.", "Through its 6 O, Co shares an edge with 1 Cr, and corners with 4 Co (Co–O–Co 130°) and 4 Cr. Through its 4 O, Cr shares an edge with 1 Co, and corners with 4 Co.", "The crystal lies 63 meV per atom above another structure of this formula, a measured one (COD 1008104) in space group Cmcm. That structure has a formation energy of −1.587 eV per atom and 11.9 Å³ per atom, and is listed with 12 atoms in its primitive cell. On its own mesh of k-points, that structure's gap is 1.6 eV in r²SCAN+U (a full calculation may find another magnetic order, and a gap that differs by about 1 eV).", "Occupations of the d shells' natural orbitals, out of 1 for each spin, with U = 2.3 eV on Co and 1 eV on Cr: Co, majority 1.00, 0.99 × 3, 0.97 and minority 0.99, 0.98, 0.13, 0.11, 0.05; Cr, majority 0.45 × 3, 0.44, 0.40 and minority 0.45 × 2, 0.42, 0.41 × 2.", "The electrons with a U may settle in several states, and this is the lowest that a search found in this cell.", "The band gap is indirect, from the zone-boundary point k = (0.5, 0, 0) to the zone-boundary point k = (0.5, 0, 0.5). The least direct gap lies at the zone-boundary point k = (0.5, 0, 0). Here k is in the reciprocal axes of the conventional cell."]}, "run_times": {"relaxation_and_ground_state": ["The learned potential PET-OMat, first guess at the structure, which DFT may not use (24 atoms): 13 s on 4 vCPUs (AMD EPYC).", "r²SCAN+U single point, 30 runs (24 atoms): from 11 s (24 k-points, light settings) to 36 s (36 k-points, spin-polarised) on 4 vCPUs (AMD EPYC), summing to 12 min.", "r²SCAN+U single point, 22 runs (spin-polarised): from 14 s to 29 s (both of those: 48 atoms, 12 k-points, light settings) on 16 vCPUs (AMD EPYC), summing to 7.5 min.", "r²SCAN+U search for the lowest filling of the orbitals, 4 runs (24 atoms, 8 k-points, spin-polarised, light settings): 25 s to 12 min each on 4 vCPUs (AMD EPYC), summing to 22 min.", "r²SCAN+U relaxation, 7 runs (24 atoms): from 12 s (36 k-points, 8 steps) to 23 s (36 k-points, spin-polarised, 6 steps) on 16 vCPUs (AMD EPYC), summing to 2.1 min.", "r²SCAN+U single point with band energies, 2 runs (24 atoms, 140 k-points, spin-polarised): 24 s (bands at 26 k-points) and 33 s (bands at 94 k-points) on 16 vCPUs (AMD EPYC).", "Together these used 5.1 vCPU-hours."]}}